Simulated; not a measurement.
{"formula": "Er2Cu2O5", "space_group": "Pna2_1", "property": "surface energy and band edges", "of": {"face": "(0 0 1)", "terminations": ["half a plane of O, with Cu at 0.64 Å beneath it as cut", "half a plane of O, with Cu at 0.65 Å beneath it as cut"]}, "method": {"name": "r²SCAN on a slab, with HSE06 for the band edges that are marked so", "program": "our DFT code", "known_error": "Magnets with a gap are untested, and on ten faces of other crystals ionisation energies were on average 0.8 eV too low in r²SCAN and 0.4 eV off in HSE06, and up to 1.7 and 1.1 too low."}, "notes": ["The slab was started in the crystal's magnetic order, and no other was tried at the face.", "The band edges are the crystal's own, and leave out the face's states in the gap, which either side may hold.", "The moments are sizes, for each element's outermost atoms, however deep those lie. Each is within a sphere whose radius is about 0.4 of its atom's shortest bond, so a change in that bond at the face changes the value by that alone.", "The cut leaves half of one plane on each side, and a face that ends in a whole plane can have very different values.", "The cut breaks 16.2 Cu–O (1.95 to 1.99 Å) and 5.4 Er–O (2.25 Å) bonds per nm², for the two new faces together.", "The slab's two sides differ, so its energy and stress are their means, and any pair of numbers is in the order of the terminations.", "The slab's atoms weren't shaken in DFT, so any distortion that orders the orbitals at the face may have been missed. In our tests with a U on six faces whose ions have a choice of orbitals, shaking lowered two surface energies, by 12 and 23%.", "The band edges leave out the 4f levels of Er, which may really lie in the gap and set the ionisation energy or the affinity.", "The slab is bare and stoichiometric. A learned potential (PET-OMat) chose its cut and starting positions, from which r²SCAN relaxed it, with its middle held. A reconstruction may have been missed.", "The remaining notes are on the crystal's structure and ground state.", "Er is calculated as trivalent, with its 4f electrons held in the core, so their moment and levels are left out. Its PAW file is pslibrary's, regenerated with an added f projector that was set by agreement with VASP.", "r²SCAN can choose the wrong magnetic order, or give one to a crystal that really has none."], "caution": "The crystal's structure or ground state is in some doubt; see the notes after the results.", "structure": {"cell": {"a": 10.733, "b": 3.448, "c": 12.366}, "sites": [["Er", "4a", 0.0428, 0.2192, 0], ["Er", "4a", 0.2075, 0.2184, 0.3287], ["Cu", "4a", 0.0113, 0.3426, 0.7169], ["Cu", "4a", 0.2381, 0.153, 0.6125], ["O", "4a", 0.0718, 0.2792, 0.5664], ["O", "4a", 0.0759, 0.7247, 0.3561], ["O", "4a", 0.1248, 0.3335, 0.1644], ["O", "4a", 0.1744, 0.7212, 0.9734], ["O", "4a", 0.1774, 0.215, 0.7635]], "relaxed_in": "r²SCAN", "starting_structure": "a measured one from the Crystallography Open Database", "slab": {"atoms": 144, "thickness_A": 24.7, "surface_cell": {"a": 6.9, "b": 10.73, "gamma": 90.0}}}, "values": {"mean_surface_energy_J_per_m2": 1.14, "ionisation_energy_eV": [5.82, 5.7], "electron_affinity_eV": [4.35, 4.24], "ionisation_energy_hse06_eV": [6.81, 6.68], "electron_affinity_hse06_eV": [3.18, 3.06], "empty_surface_states_below_conduction_bottom_eV": 0.85, "mean_tensile_surface_stress_averaged_over_directions_N_per_m": -0.7, "outer_atoms_move_out_from_slab_middle_A": [{"O": -0.16}, {"O": -0.16}], "moment_within_spheres_of_topmost_atoms_μB": [{"Cu": 0.55}, {"Cu": 0.55}], "their_moment_within_spheres_in_the_crystal_μB": [{"Cu": 0.64}, {"Cu": 0.64}]}, "ground_state": {"method": "r²SCAN", "program": "our DFT code", "energy_above_hull_meV_per_atom": 30, "magnetic_order_without_4f_moments": "antiferromagnetic"}, "notes_on_the_results": {"notes": ["Relaxing forms new Cu–O bonds of 1.84 Å in place of severed ones.", "The remaining notes are on the crystal's structure and ground state.", "Without a U, the gap in r²SCAN of a compound with moments on an open d shell can be several times too narrow."]}, "run_times": {"this_property": ["The learned potential PET-OMat, first guess at the structure, which DFT may not use (36 atoms): 9 s on 4 vCPUs (AMD EPYC).", "The learned potential PET-OMat, screening and relaxations of candidate slabs, 4 runs: from 2.1 min (at most 96 atoms, 1 face) to 7.1 min (at most 200 atoms, 8 faces) on 16 vCPUs (AMD EPYC), summing to 14 min.", "Our DFT code, r²SCAN single point, 18 runs (spin-polarised): from 32 s (36 atoms, 36 k-points) to 33 min (72 atoms, 64 k-points, cell with vacuum) on 16 vCPUs (Intel Xeon), summing to 2.1 h.", "Our DFT code, r²SCAN single point, 4 runs (108 atoms, 64 k-points, spin-polarised, cell with vacuum): 14 to 26 min each on 32 vCPUs (Intel Xeon), summing to 76 min.", "Our DFT code, r²SCAN relaxation in a fixed cell, 8 runs (spin-polarised, cell with vacuum): from 1.8 min (36 atoms, 10 k-points, 6 steps) to 12 min (144 atoms, 12 k-points, 5 steps) on 16 vCPUs (Intel Xeon), summing to 42 min.", "Our DFT code, r²SCAN relaxation in a fixed cell, 2 runs (108 atoms, 33 k-points, spin-polarised, cell with vacuum): 24 min (14 steps) and 50 min (13 steps) on 32 vCPUs (Intel Xeon).", "Our DFT code, r²SCAN single point with band energies, 3 runs (spin-polarised): from 50 s (36 atoms, 24 k-points, bands at 1 k-point) to 23 min (144 atoms, 15 k-points, bands at 14 k-points, cell with vacuum) on 16 vCPUs (Intel Xeon), summing to 34 min.", "Our DFT code, r²SCAN single point with band energies, 2 runs (108 atoms, 64 k-points, bands at 29 k-points, spin-polarised, cell with vacuum): 24 to 29 min each on 32 vCPUs (Intel Xeon).", "Our DFT code, HSE06 single point with band energies (36 atoms, 24 k-points, bands at 7 k-points, spin-polarised): 17 min on 32 vCPUs (Intel Xeon).", "Our DFT code, HSE06 single point (72 atoms, 6 k-points, spin-polarised, cell with vacuum): 2.0 h on 32 vCPUs (Intel Xeon).", "Our DFT code, HSE06 single point (36 atoms, 10 k-points, spin-polarised, cell with vacuum): 57 min on 16 vCPUs (Intel Xeon).", "Our DFT code, HSE06 single point, with its SCF unconverged (72 atoms, 12 k-points, spin-polarised, cell with vacuum): 53 min on 32 vCPUs (Intel Xeon).", "Our DFT code, HSE06 single point, unfinished, 2 runs (72 atoms, 12 k-points, spin-polarised, cell with vacuum): 5.0 to 7.5 h each on 32 vCPUs (Intel Xeon).", "Together these used 684 vCPU-hours.", "These runs were for 4 cuts of its faces together."]}}